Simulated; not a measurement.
{"formula": "KY2CuS4", "space_group": "Cmcm", "property": "surface energy and band edges", "of": {"face": "(1 3 0)", "termination": "half a plane of Cu, with K at 0.55 Å beneath it as cut"}, "method": {"name": "r²SCAN on a slab, with HSE06 for the band edges that are marked so", "program": "dft", "known_error": "In our tests on ten faces, ionisation energies were on average 0.4 eV off in HSE06 and 0.8 in r²SCAN, and up to 1.1 and 1.7 too low (MgO), and seven faces' affinities 0.3 and 0.4 eV off on average, and up to 0.9 and 1.2; the surface energy is untested."}, "notes": ["The cut leaves half of one plane on each side, and a face that ends in a whole plane can have very different values.", "The slab is bare and stoichiometric. A learned potential (PET-OMat) chose its cut and starting positions, from which r²SCAN relaxed it, with its middle held. A reconstruction may have been missed.", "The remaining notes are on the crystal's structure and ground state.", "r²SCAN puts Cu's and Ag's filled d levels too high, so such a compound's gap is typically 0.6 to 1.1 eV too narrow, and can close."], "structure": {"cell": {"a": 3.951, "b": 13.459, "c": 13.687}, "sites": [["K", "4c", 0, 0.1089, 0.25], ["Y", "8f", 0, 0.3655, 0.0627], ["Cu", "4c", 0, 0.8371, 0.25], ["S", "4a", 0, 0, 0], ["S", "4c", 0, 0.4304, 0.25], ["S", "8f", 0, 0.2631, 0.6117]], "relaxed_in": "r²SCAN", "starting_structure": "a measured one from the Crystallography Open Database", "slab": {"atoms": 96, "thickness_A": 17.8, "surface_cell": {"a": 8.97, "b": 13.69, "gamma": 90.0}}}, "values": {"surface_energy_J_per_m2": 0.5, "ionisation_energy_eV": 4.28, "electron_affinity_eV": 3.09, "ionisation_energy_hse06_eV": 4.87, "electron_affinity_hse06_eV": 2.94, "gap_at_face_eV": 1.19, "tensile_surface_stress_averaged_over_directions_N_per_m": 0.9, "outer_atoms_move_out_from_slab_middle_A": {"Cu": -0.52}}, "ground_state": {"method": "r²SCAN", "program": "dft", "energy_above_hull_meV_per_atom": 0, "magnetic_order": "none"}, "notes_on_the_results": {"notes": ["The cut breaks 6.5 Y–S (2.71 to 2.81 Å), 4.9 K–S (3.11 to 3.23 Å) and 1.6 Cu–S (2.34 Å) bonds per nm², besides 3.3 Y–Cu (3.26 Å) contacts, for the two new faces together."]}, "run_times": {"this_property": ["The learned potential PET-OMat, first guess at the structure, which DFT may not use (16 atoms): 11 s on 4 vCPUs (AMD EPYC).", "The learned potential PET-OMat, screening and relaxations of candidate slabs, 3 runs (at most 128 atoms): from 44 s (1 face) to 6.6 min (14 faces) on 16 vCPUs, summing to 8.3 min.", "r²SCAN single point, 11 runs: from 16 s (32 atoms, 18 k-points, cell with vacuum) to 90 s (144 atoms, 4 k-points, cell with vacuum) on 16 vCPUs, summing to 6.8 min.", "r²SCAN single point, 6 runs: from 8 s (16 atoms, 8 k-points, cell with vacuum) to 38 s (32 atoms, 10 k-points, cell with vacuum) on 4 vCPUs (AMD EPYC), summing to 2.2 min.", "r²SCAN relaxation in a fixed cell, 8 runs (cell with vacuum): from 10 s (16 atoms, 15 k-points, 5 steps) to 2.0 min (144 atoms, 4 k-points, 7 steps) on 16 vCPUs, summing to 7.0 min.", "r²SCAN single point with band energies, 4 runs (cell with vacuum): from 53 s (32 atoms, 18 k-points, bands at 32 k-points) to 2.9 min (144 atoms, 4 k-points, bands at 12 k-points) on 16 vCPUs (AMD EPYC), summing to 8.2 min.", "r²SCAN single point with band energies, 2 runs (16 atoms, bands at 1 k-point): 11 s (24 k-points) and 15 s (40 k-points) on 4 vCPUs (AMD EPYC).", "HSE06 single point, 5 runs: from 17 s (16 atoms, 8 k-points, cell with vacuum) to 1.9 min (32 atoms, 10 k-points, cell with vacuum) on 16 vCPUs (AMD EPYC), summing to 5.1 min.", "Together these used 9.6 vCPU-hours.", "These runs were for 4 cuts of its faces together."]}}